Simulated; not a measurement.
{"subject": "Diffusion of one Au adatom at a close-packed step of W(110)", "series": ["Adatoms at a close-packed step of W(110), in which the adatom changes", "Au adatoms at a close-packed step of metals' bcc (110) faces, in which the substrate's metal changes"], "substrate": "The cell has W₈₀ and one adatom, in 10.95 × 11.83 Å at 90°, and is 24.8 Å high. It was cut from the bcc crystal (a = 3.162 Å in r²SCAN+rVV10), with close-packed rows along x, and its lowest 40 atoms are held. The slab is the vicinal (5 4 1) face, whose straight steps have no kinks and lie only four or five rows apart. The clean slab was relaxed in each semilocal method, also from one random shake, which found nothing lower by over 0.02 eV. No other reconstruction was tried, whatever the real face does.", "method": {"r²SCAN+rVV10": "Plane-wave PAW in the DFT code, with a cutoff of 450 eV (the middle of a smooth one), 3 × 3 k-points centred on Γ, Gaussian smearing of 0.15 eV extrapolated to zero, and a dipole correction. Sites and saddles were run without spin, unless a test of each found a lower magnetic state. Each site and saddle is converged to 0.03 eV/Å on DFT's own forces, and each saddle's DFT curvature along its path is negative or nearly zero, unless a doubt says otherwise. Forces had an SCF tolerance of 1e-6 eV an atom, which is looser than the default. Each energy had the default, and the program's search for lower electronic states. In a magnetic slab that search keeps the order of the slab's moments.", "PBEsol": "Converged in the same way at its own lattice constant (-0.2%), with a cutoff of 420 eV. r²SCAN+rVV10's points didn't give its barriers, so it had a search of its own, from those paths.", "RPBE": "Converged in the same way at its own lattice constant (+1.1%), with a cutoff of 420 eV. r²SCAN+rVV10's points didn't give its barriers, so it had a search of its own, from those paths.", "search": "The learned potential PET-MAD-S v1.6.0 and then PET-OMat-S v1.0.0, corrected to this case's 32 r²SCAN+rVV10 points, proposed the structures. From 26 unlike places it found 6 sites and traced 7 paths between sites, and 4 exchanges with one surface atom, of which DFT followed the lowest if it came within about 0.6 eV of the hops. Every energy here is DFT's, but which sites a saddle joins, and the stability of each point in other directions, rest on that corrected potential. An exchange that DFT didn't follow can still end far below the adatom's lowest site.", "left_out": "The energies have no zero-point or thermal part, and no spin–orbit coupling. The cell is neutral, and the surface has no defects but those named."}, "known_errors": ["Against 5 measured barriers along steps, r²SCAN+rVV10's median error is 35% (0.27 eV), and against 10 measured Ehrlich–Schwoebel barriers it is 0.15 eV (120% of their mean size), with 0.68 eV the worst. PBEsol's are 39% and 136%, and RPBE's 30% and 98%. Always guessing the median measured value would err by 18% and 0.05 eV (44%), so both miss our marks. It was noticed afterwards that one measured descent probably counts from a trap at the step's brink. Counted so, r²SCAN+rVV10's median error falls to 0.10 eV (85%), which still misses. Real steps have kinks, at which descent can be easier. On flat faces, mostly of metals, r²SCAN+rVV10's barriers have a median error of 26% against 87 measurements, which misses our mark of 20%.", "Against 26 measured adsorption energies of metal atoms, nearly all on metals, r²SCAN+rVV10's median error is 26% (0.53 eV; always guessing the measured median gives 15%), and it binds too strongly in 21. That misses our mark of 10%.", "A harder search from other starts, begun on another potential, was made for 7 random cases of this sort (1 slower one had not ended, and may do worse). It changed none of 27 barriers by over 0.03 eV, and 1 more had a value in only one of the searches. Rearranged structures are only met by chance, and it met one over 0.1 eV below the usual search's lowest in none of those cases.", "In 4 random cases at steps, one more layer with a finer k-mesh and more vacuum changed barriers by a mean of 0.02 eV (4% of their mean size) and at most 0.05 eV, and adsorption energies by a mean of 0.01 eV (1% or less of their mean size) and at most 0.01 eV. It changed one case's Ehrlich–Schwoebel barriers by more, from +0.09 to -0.06 eV by a hop, and from -0.07 to -0.16 by exchange. Wider terraces weren't tried. "], "meanings": "An adsorption energy is from the clean slab and the free atom, and is negative where the atom binds. The terrace's hop runs along the step, between the first and second rows behind the edge's own. A barrier for descending counts from the lowest site at the brink, or from the terrace's if the brink has none. An Ehrlich–Schwoebel barrier is the descent's saddle less that of the terrace's hop. In an exchange the adatom takes the place of an atom of the edge, and pushes it out to the step's foot. Exchange on the terrace and along the foot isn't covered, though on some (100) faces it is the terrace's easier move.", "doubts": ["Some of these results are doubtful; see the notes after them."], "energies_eV": {"barrier for hopping on the terrace": {"r²SCAN+rVV10": 0.26, "PBEsol": 0.258, "RPBE": 0.188}, "barrier for hopping along the step's foot": {"r²SCAN+rVV10": 0.285, "PBEsol": 0.279, "RPBE": 0.2}, "barrier for descending by a hop": {"r²SCAN+rVV10": 0.204, "PBEsol": 0.262, "RPBE": 0.179}, "Ehrlich–Schwoebel barrier, by a hop": {"r²SCAN+rVV10": -0.061, "PBEsol": 0.01, "RPBE": -0.054}, "energy at the step's foot, from the terrace": {"r²SCAN+rVV10": -0.356, "PBEsol": -0.385, "RPBE": -0.17}, "adsorption energy at the step's foot": {"r²SCAN+rVV10": -4.55, "PBEsol": -4.512, "RPBE": -3.354}}, "agreement_between_methods": ["The barrier for hopping along the step's foot spans 0.085 eV among these 3 methods, or 33% of their mean size.", "The adsorption energy at the step's foot spans 1.196 eV among these 3 methods, or 29% of their mean size."], "rates_per_second": {"about": "At 25, 100, 250 and 400 °C, for crossing one copy of that saddle from the site that its barrier counts from, by transition-state theory with no tunnelling or recrossing. Every method takes r²SCAN+rVV10's prefactors, which treat the adatom alone, on a held slab, as a quantum harmonic oscillator. The prefactors haven't been checked against measurements, and an error of 0.1 eV in a barrier changes a rate 49-fold at 25 °C and 5.6-fold at 400 °C.", "hopping on the terrace": {"prefactor": "1.0e12, 1.0e12, 1.0e12, 1.0e12 (from vibrations of 1.1, 1.8 and 3.6 THz at the site, and 1.9 and 3.7 THz across the saddle)", "r²SCAN+rVV10": "4.1e7, 3.1e8, 3.2e9, 1.2e10", "PBEsol": "4.4e7, 3.3e8, 3.3e9, 1.2e10", "RPBE": "6.8e8, 2.9e9, 1.6e10, 4.0e10", "fastest_over_slowest": "16, 9.4, 4.9, 3.5"}, "hopping along the step's foot": {"prefactor": "1.1e12, 1.1e12, 1.1e12, 1.1e12 (from vibrations of 1.3, 2.0 and 3.3 THz at the site, and 2.4 and 3.3 THz across the saddle)", "r²SCAN+rVV10": "1.7e7, 1.6e8, 2.0e9, 8.1e9", "PBEsol": "2.1e7, 1.9e8, 2.3e9, 9.0e9", "RPBE": "4.6e8, 2.2e9, 1.3e10, 3.5e10", "fastest_over_slowest": "27, 14, 6.6, 4.3"}, "descending by a hop": {"prefactor": "9.6e11, 9.6e11, 9.6e11, 9.6e11 (from vibrations of 1.1, 1.7 and 3.5 THz at the site, and 1.9 and 3.7 THz across the saddle)", "r²SCAN+rVV10": "3.4e8, 1.7e9, 1.0e10, 2.9e10", "PBEsol": "3.6e7, 2.8e8, 2.9e9, 1.1e10", "RPBE": "9.1e8, 3.7e9, 1.8e10, 4.4e10", "fastest_over_slowest": "25, 13, 6.3, 4.2"}}, "sites_and_saddles_in_r²SCAN+rVV10": {"terrace site": {"nearest_neighbours_A": "1 W at 2.67, 1 W at 2.69, 1 W at 2.76", "distance_beyond_the_edge's_row_A": -3.49, "height_over_the_edge's_row_A": 2.2, "most_displaced_atom_of_the_slab": "W, by 0.06 Å", "adatom's_Bader_charge_e": -0.55, "adatom's_Hirshfeld_moment_muB": 0.0, "change_in_the_work_function_eV": -0.21, "atoms_around_the_adatom_A": "Au 0.00 0.00 0.00; W -1.30 -1.38 -1.88; W 0.53 1.18 -2.36; W 1.51 -1.38 -1.85; W -2.23 1.15 -2.34; W -0.34 -3.85 -1.50; W 3.27 1.14 -2.37"}, "saddle on the terrace": {"energy_over_the_terrace_site_eV": 0.26, "nearest_neighbours_A": "1 W at 2.61, 1 W at 2.63", "distance_beyond_the_edge's_row_A": -3.76, "height_over_the_edge's_row_A": 2.31, "most_displaced_atom_of_the_slab": "W, by 0.07 Å", "adatom's_Bader_charge_e": -0.5, "adatom's_Hirshfeld_moment_muB": 0.0, "change_in_the_work_function_eV": -0.22, "adatom's_rough_share_of_the_motion_along_the_path": 0.98, "atoms_around_the_adatom_A": "Au 0.00 0.00 0.00; W 0.51 -1.69 -1.93; W -0.51 0.89 -2.42; W -2.27 -1.64 -1.95; W 2.27 0.85 -2.42; W 3.23 -1.65 -1.96; W -3.23 0.85 -2.42"}, "site at the brink": {"energy_over_the_terrace_site_eV": -0.005, "nearest_neighbours_A": "1 W at 2.70, 1 W at 2.73, 1 W at 2.75", "distance_beyond_the_edge's_row_A": -0.84, "height_over_the_edge's_row_A": 2.18, "most_displaced_atom_of_the_slab": "W, by 0.05 Å", "adatom's_Bader_charge_e": -0.56, "adatom's_Hirshfeld_moment_muB": 0.0, "change_in_the_work_function_eV": -0.12, "atoms_around_the_adatom_A": "Au 0.00 0.00 0.00; W -1.35 -1.25 -1.98; W 0.51 1.27 -2.37; W 1.48 -1.24 -1.95; W -2.24 1.25 -2.37; W 3.25 1.24 -2.39"}, "saddle of the descent by a hop": {"energy_over_the_terrace_site_eV": 0.199, "nearest_neighbours_A": "1 W at 2.62, 1 W at 2.63", "distance_beyond_the_edge's_row_A": 1.09, "height_over_the_edge's_row_A": 1.99, "most_displaced_atom_of_the_slab": "W, by 0.07 Å", "adatom's_Bader_charge_e": -0.5, "adatom's_Hirshfeld_moment_muB": 0.0, "cell's_moment_muB": 0.1, "change_in_the_work_function_eV": -0.09, "adatom's_rough_share_of_the_motion_along_the_path": 1.0, "atoms_around_the_adatom_A": "Au 0.00 0.00 0.00; W 1.41 0.67 -2.10; W -1.39 0.69 -2.12; W 0.37 -1.10 -3.89; W 0.43 3.16 -2.58; W 4.07 0.69 -2.15; W -4.10 0.70 -2.15; W -2.37 -1.11 -3.89; W -0.53 1.45 -4.43; W -2.31 3.18 -2.57"}, "site at the step's foot": {"energy_over_the_terrace_site_eV": -0.356, "nearest_neighbours_A": "1 W at 2.65, 1 W at 2.77, 1 W at 2.80, 1 W at 3.04, 1 W at 3.15", "distance_beyond_the_edge's_row_A": 2.63, "height_over_the_edge's_row_A": 0.06, "most_displaced_atom_of_the_slab": "W, by 0.09 Å", "adatom's_Bader_charge_e": -0.67, "adatom's_Hirshfeld_moment_muB": 0.0, "change_in_the_work_function_eV": 0.0, "atoms_around_the_adatom_A": "Au 0.00 0.00 0.00; W 0.92 0.78 -2.35; W -0.95 -1.81 -1.88; W -0.90 2.59 -0.53; W -1.88 0.76 -2.27; W 1.81 -1.76 -1.89; W 1.86 2.52 -0.54"}, "saddle along the step's foot": {"energy_over_the_terrace_site_eV": -0.071, "nearest_neighbours_A": "1 W at 2.71, 2 W at 2.72, 1 W at 3.21", "distance_beyond_the_edge's_row_A": 2.68, "height_over_the_edge's_row_A": 0.2, "most_displaced_atom_of_the_slab": "W, by 0.03 Å", "adatom's_Bader_charge_e": -0.57, "adatom's_Hirshfeld_moment_muB": 0.0, "change_in_the_work_function_eV": -0.02, "adatom's_rough_share_of_the_motion_along_the_path": 0.98, "atoms_around_the_adatom_A": "Au 0.00 0.00 0.00; W 0.12 -1.77 -2.05; W -0.85 0.79 -2.45; W 0.19 2.62 -0.69; W 1.93 0.79 -2.44; W -2.56 2.59 -0.69; W -2.62 -1.74 -2.05; W 2.86 -1.74 -2.06; W 2.91 2.59 -0.70"}}, "clean_surface": {"work_function_eV": {"r²SCAN+rVV10": 4.75, "PBEsol": 4.71, "RPBE": 4.47}, "largest_Hirshfeld_moment_of_an_atom_muB": {"r²SCAN+rVV10": 0.26, "PBEsol": 0.0, "RPBE": 0.0}}, "free_atom": {"moment_muB": {"r²SCAN+rVV10": 1.0, "PBEsol": 1.0, "RPBE": 1.0}}, "notes_on_the_results": {"doubts": ["The search in RPBE ended with a site or path that DFT hadn't converged and that might change a barrier.", "The clean slab is magnetic in r²SCAN+rVV10 (up to 0.26 μB on an atom), but not in PBEsol and RPBE. That magnetism may be an error of the functional, which its values then carry."]}, "run_times": ["r²SCAN+rVV10 relaxation of a bulk metal in the DFT code (1 atoms): 9 s on 8 vCPUs (AMD EPYC).", "r²SCAN+rVV10 relaxation of a clean slab (80 atoms): 2,432 s on 16 vCPUs (AMD EPYC).", "search for sites and paths on the learned potential PET-MAD-S v1.6.0 (81 atoms): 400 s on 8 vCPUs (Intel Xeon).", "r²SCAN+rVV10 single points that steer the search in the DFT code, 4 runs (81 atoms): 177 to 538 s each on 16 vCPUs (AMD EPYC, Intel Xeon).", "search for sites and paths on the learned potential PET-OMat-S v1.0.0, corrected to the DFT points so far, 12 runs (81 atoms): 107 to 405 s each on 8 vCPUs (AMD EPYC).", "r²SCAN+rVV10 points that settle a minimum, and its search for lower states, in the DFT code, 4 runs (81 atoms): 2,169 to 5,749 s each on 16 vCPUs (AMD EPYC, AMD EPYC 9755, Intel Xeon 6975P-C).", "r²SCAN+rVV10 points that settle a saddle, and its search for lower states, in the DFT code, 3 runs (81 atoms): 3,302 to 5,820 s each on 16 vCPUs (AMD EPYC, Intel Xeon 6975P-C).", "r²SCAN+rVV10 single point of a clean slab, with the search for lower states, in the DFT code (80 atoms): 2,978 s on 16 vCPUs (AMD EPYC).", "r²SCAN+rVV10 states of a free atom in the DFT code (1 atoms): 21 s on 8 vCPUs (AMD EPYC).", "r²SCAN+rVV10 single points for the adatom's vibrations in the DFT code, 6 runs (81 atoms): 1,027 to 4,616 s each on 16 vCPUs (AMD EPYC, Intel Xeon).", "PBEsol relaxation of a bulk metal in the DFT code (1 atoms): 8 s on 8 vCPUs (AMD EPYC).", "PBEsol relaxation of a clean slab, 2 runs (80 atoms): 50 to 360 s each on 16 vCPUs (AMD EPYC).", "PBEsol single point of a clean slab, with the search for lower states, in the DFT code (80 atoms): 309 s on 16 vCPUs (AMD EPYC).", "PBEsol states of a free atom in the DFT code (1 atoms): 10 s on 8 vCPUs (AMD EPYC).", "PBEsol points that settle a minimum, and its search for lower states, in the DFT code, 3 runs (81 atoms): 481 to 2,072 s each on 16 vCPUs (Intel Xeon).", "PBEsol points that settle a saddle, and its search for lower states, in the DFT code, 3 runs (81 atoms): 650 to 2,679 s each on 16 vCPUs (AMD EPYC, Intel Xeon).", "PBEsol single points that steer the search in the DFT code (81 atoms): 192 s on 16 vCPUs (Intel Xeon).", "RPBE relaxation of a bulk metal in the DFT code (1 atoms): 7 s on 8 vCPUs (AMD EPYC).", "RPBE relaxation of a clean slab, 2 runs (80 atoms): 54 to 325 s each on 16 vCPUs (AMD EPYC).", "RPBE single point of a clean slab, with the search for lower states, in the DFT code (80 atoms): 349 s on 16 vCPUs (AMD EPYC).", "RPBE states of a free atom in the DFT code (1 atoms): 9 s on 8 vCPUs (AMD EPYC).", "RPBE points that settle a minimum, and its search for lower states, in the DFT code, 5 runs (81 atoms): 404 to 1,035 s each on 16 vCPUs (AMD EPYC, Intel Xeon).", "RPBE points that settle a saddle, and its search for lower states, in the DFT code, 7 runs (81 atoms): 219 to 954 s each on 16 vCPUs (AMD EPYC, Intel Xeon).", "RPBE single points that steer the search in the DFT code, 2 runs (81 atoms): 258 to 268 s each on 16 vCPUs (Intel Xeon)."]}